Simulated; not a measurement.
{"formula": "SrZnCl4", "space_group": "I4_1/a", "property": "infrared spectrum", "method": {"name": "r²SCAN+rVV10, from the harmonic vibrations at Γ and the Born charges, with the response to a field in r²SCAN", "program": "dft", "known_error": "In our tests of r²SCAN on 200 measured infrared and Raman lines of 41 crystals, half of the frequencies were within 1.6% and nine in ten within 7%, soft ones worst, but no intensity was compared with a measurement."}, "notes": ["By symmetry, the optical modes are 3Ag + 5Bg + 5Eg, seen in Raman spectra alone; 4Au + 4Eu, seen in infrared spectra alone; and 3Bu, seen in neither.", "Only a few kinds of bond are examined in naming a mode's motion, so it may also stretch others.", "The lines are at their harmonic, transverse frequencies. Stability away from Γ wasn't calculated. Intensities are areas, averaged over directions and for a mole of the formula as it's written. A relative one has the largest as 100, and is null where symmetry forbids the line. Brackets give the direction of the field that is absorbed. Only the main shares of the kinetic energy are given.", "The remaining notes are on the crystal's structure and ground state.", "The gap of a halide in r²SCAN+rVV10 is typically 25 to 35% too narrow, by our tests."], "caution": "The crystal's structure or ground state is in some doubt; see the notes after the results.", "values": {"infrared_active_lines": 8, "strongest_line_cm-1": 276, "its_intensity_km_per_mol": 328, "total_intensity_km_per_mol": 924, "highest_polar_longitudinal_frequency_cm-1": 315, "lines": [{"frequency_cm-1": 64, "symmetry": "Eu (⊥ c)", "relative_intensity": 25, "raman_active": false, "kinetic_energy": "Cl 84%"}, {"frequency_cm-1": 66, "symmetry": "Eg", "relative_intensity": null, "raman_active": true, "kinetic_energy": "Sr 41%, Cl 41%, Zn 18%"}, {"frequency_cm-1": 67, "symmetry": "Bg", "relative_intensity": null, "raman_active": true, "kinetic_energy": "Zn 55%, Sr 25%, Cl 21%"}, {"frequency_cm-1": 91, "symmetry": "Ag", "relative_intensity": null, "raman_active": true, "kinetic_energy": "Cl 100%", "motion": "turns ZnCl₄ groups"}, {"frequency_cm-1": 96, "symmetry": "Au (∥ c)", "relative_intensity": 1, "raman_active": false, "kinetic_energy": "Zn 46%, Cl 42%", "motion": "bends ZnCl₄ groups"}, {"frequency_cm-1": 103, "symmetry": "Eg", "relative_intensity": null, "raman_active": true, "kinetic_energy": "Cl 56%, Zn 22%, Sr 22%"}, {"frequency_cm-1": 109, "symmetry": "Au (∥ c)", "relative_intensity": 20, "raman_active": false, "kinetic_energy": "Cl 51%, Sr 46%"}, {"frequency_cm-1": 110, "symmetry": "Bu", "relative_intensity": null, "raman_active": false, "kinetic_energy": "Cl 100%", "motion": "turns ZnCl₄ groups"}, {"frequency_cm-1": 118, "symmetry": "Bg", "relative_intensity": null, "raman_active": true, "kinetic_energy": "Cl 75%, Sr 24%", "motion": "bends ZnCl₄ groups"}, {"frequency_cm-1": 129, "symmetry": "Eg", "relative_intensity": null, "raman_active": true, "kinetic_energy": "Cl 48%, Zn 28%, Sr 24%"}, {"frequency_cm-1": 130, "symmetry": "Eu (⊥ c)", "relative_intensity": 2, "raman_active": false, "kinetic_energy": "Zn 38%, Sr 34%, Cl 28%"}, {"frequency_cm-1": 139, "symmetry": "Ag", "relative_intensity": null, "raman_active": true, "kinetic_energy": "Cl 100%", "motion": "bends ZnCl₄ groups"}, {"frequency_cm-1": 147, "symmetry": "Bg", "relative_intensity": null, "raman_active": true, "kinetic_energy": "Cl 46%, Sr 41%"}, {"frequency_cm-1": 164, "symmetry": "Eu (⊥ c)", "relative_intensity": 65, "raman_active": false, "kinetic_energy": "Cl 74%, Sr 26%"}, {"frequency_cm-1": 182, "symmetry": "Bg", "relative_intensity": null, "raman_active": true, "kinetic_energy": "Cl 84%", "motion": "bends ZnCl₄ groups"}, {"frequency_cm-1": 185, "symmetry": "Eg", "relative_intensity": null, "raman_active": true, "kinetic_energy": "Cl 81%"}, {"frequency_cm-1": 192, "symmetry": "Au (∥ c)", "relative_intensity": 48, "raman_active": false, "kinetic_energy": "Cl 78%", "motion": "bends ZnCl₄ groups"}, {"frequency_cm-1": 198, "symmetry": "Bu", "relative_intensity": null, "raman_active": false, "kinetic_energy": "Cl 100%", "motion": "bends ZnCl₄ groups"}, {"frequency_cm-1": 256, "symmetry": "Au (∥ c)", "relative_intensity": 21, "raman_active": false, "kinetic_energy": "Cl 81%, Zn 19%", "motion": "stretches Zn–Cl antisymmetrically"}, {"frequency_cm-1": 274, "symmetry": "Bg", "relative_intensity": null, "raman_active": true, "kinetic_energy": "Cl 73%, Zn 26%", "motion": "stretches Zn–Cl antisymmetrically"}, {"frequency_cm-1": 276, "symmetry": "Eu (⊥ c)", "relative_intensity": 100, "raman_active": false, "kinetic_energy": "Cl 66%, Zn 34%", "motion": "stretches Zn–Cl antisymmetrically"}, {"frequency_cm-1": 285, "symmetry": "Bu", "relative_intensity": null, "raman_active": false, "kinetic_energy": "Cl 100%", "motion": "stretches Zn–Cl symmetrically"}, {"frequency_cm-1": 290, "symmetry": "Ag", "relative_intensity": null, "raman_active": true, "kinetic_energy": "Cl 100%", "motion": "stretches Zn–Cl symmetrically"}, {"frequency_cm-1": 293, "symmetry": "Eg", "relative_intensity": null, "raman_active": true, "kinetic_energy": "Cl 74%, Zn 26%", "motion": "stretches Zn–Cl antisymmetrically"}]}, "structure": {"origin_choice": 2, "cell": {"a": 6.468, "c": 14.276}, "sites": [["Sr", "4a", 0, 0.25, 0.125], ["Zn", "4b", 0, 0.25, 0.625], ["Cl", "16f", 0.1572, 0.0078, 0.2927]], "relaxed_in": "r²SCAN+rVV10", "starting_structure": "a calculated one from the Materials Project"}, "ground_state": {"method": "r²SCAN+rVV10", "program": "dft", "energy_above_hull_meV_per_atom": 0, "magnetic_order": "none"}, "notes_on_the_results": {"notes": ["The Born charges, as means over directions and each element's atoms, are 2.57 for Sr, 2.10 for Zn and −1.17 for Cl. A line's dipole needn't follow from the mean Born charges, since their principal values run from −1.69 to −0.68 for Cl.", "The remaining notes are on the crystal's structure and ground state.", "Only estimates put some other structures of this formula higher, so one may still be lower. They rest partly on a stored DFT result in the DFT code's r²SCAN, shifted by a fit to the scale of the DFT code's r²SCAN+rVV10, and partly on a structure that a learned potential relaxed, and DFT didn't."]}, "run_times": {"this_property": ["r²SCAN+rVV10 finite-difference Γ-point phonons with their ground state (12 atoms, 32 k-points): 32 s on 16 vCPUs (AMD EPYC).", "r²SCAN DFPT permittivity and Born charges with their ground state (12 atoms, 32 k-points, further k-points of its own for the field's response): 10 s on 16 vCPUs (AMD EPYC).", "Together these used 11 vCPU-minutes."]}}